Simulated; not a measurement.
{"formula": "Ru2WAl", "space_group": "Fm-3m", "property": "Bader charges", "method": {"name": "r²SCAN, with Bader's analysis of the density", "program": "our DFT code", "known_error": "In our tests on over 100 crystals, our DFT code's and VASP's mean charges of an element differed by 0.01 e in the median, and by about 0.3 e at most, in perchlorates, where our DFT code's match a calculation with all the electrons."}, "notes": ["A Bader charge is not an oxidation state: in a salt it's usually smaller, and in an alloy it also counts how the atoms share the space.", "Our own script averages the atoms' charges, and gives any maximum of the density on a bond between two like atoms of a non-metal or metalloid to those atoms.", "Electrons between the atoms, as in an electride, count as an atom's unless the density has a maximum there.", "The values leave out spin–orbit coupling."], "caution": "The crystal's structure or ground state is in some doubt; see the notes after the results.", "values": {"mean_charges_e": {"Ru": -1.34, "W": 0.71, "Al": 1.97}, "mean_basin_volumes_Å3": {"Ru": 18.4, "W": 14.3, "Al": 5.4}}, "structure": {"cell": {"a": 6.092}, "sites": [["Ru", "8c", 0.25, 0.25, 0.25], ["W", "4a", 0, 0, 0], ["Al", "4b", 0.5, 0.5, 0.5]], "relaxed_in": "r²SCAN", "starting_structure": "a calculated one from the Alexandria database"}, "ground_state": {"method": "r²SCAN", "program": "our DFT code", "energy_above_hull_meV_per_atom": 99, "magnetic_order": "ferromagnetic"}, "notes_on_the_results": {"notes": ["The remaining notes are on the crystal's structure and ground state.", "DFT often gives a metal weak moments that the real one lacks, so this one's may not be real."]}, "run_times": {"this_property": ["Our DFT code, r²SCAN single point with Bader charges (4 atoms, 16×16×16 k-mesh, spin-polarised): 59 s on 4 vCPUs (Intel Xeon)."]}}